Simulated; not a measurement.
{"material": "amorphous Si₉₅Ba₅ oxide", "nominal_atomic_percent": {"Ba": 1.69, "O": 66.1, "Si": 32.2}, "how_its_cells_were_made": "The learned potential PET-MAD-S 1.6 cooled 6 melts of about 100 atoms (starting temperature 4300 to 4500 K) at 96 to 99 K/ps, with its pressure corrected to DFT's, to 45% of their starting temperature, and then to 300 K in a few ps. VASP, in r²SCAN+rVV10 without spin, then relaxed each glass's atoms and volume at 0 K. Springs kept the hot anions from pairing. So fast a quench leaves more disorder than a real glass has, and the composition may really crystallise or unmix.", "cells": 6, "density": {"method": "The volume that VASP's r²SCAN+rVV10 gave after the learned potential's quench.", "known_error": "It was 4% from the measured density (root mean square) in 45 oxide glasses and dense films.", "g_per_cm3": 2.48}, "thermal_conductivity": {"method": "Calculated by the harmonic theory of Allen and Feldman, in r²SCAN+rVV10 without spin, by our plane-wave PAW DFT code. That relaxed each cell's atoms again at its volume, to 0.003 eV/Å, and found its force constants by perturbation theory, at 500 eV and Γ. They were interpolated to 4×4×4 wavevectors, with the long-ranged forces of the Born charges. A mode's diffusivity sums its couplings to the others by the heat flux, and we gave that sum's delta function a Gaussian's standard deviation of 1.5 meV, which is four spacings of the lower half of the modes. The modes have Bose–Einstein statistics, and the structure is frozen at every temperature. Anharmonicity, the long free paths of sound waves, any electrons' heat and a film's interfaces are left out.", "known_error": "It usually reads low, and it failed its check on films. For about 55 bulk oxide glasses at room temperature, it gave a median 0.8 of the measured value, and 0.65 to 1.1 for eight in ten. About a quarter of those were measured as diffusivities, which we multiplied by our own heat capacities. For 19 oxide and nitride films the median was 0.8 too, but that range was 0.5 to 1.6, and it predicted the changes between one laboratory's films no better than assuming none. In–Zn and In–Ga–Zn oxides read 0.45 to 0.75, and no oxide of Hf or Zr could be checked. Other temperatures are nearly unchecked, and the cold values can be much lower still, as Si₃N₄'s was at 100 K.", "numerical_tests": "In tests on three to fourteen oxide cells each, other k-points, a higher cutoff or HSE06 moved the value at 300 K by under 2%. Twice the atoms moved Al₂O₃'s by 2%, and SiO₂'s by −1 ± 8%. VASP's force constants, with our own sum, agreed within 3% in two cells.", "cautions": ["Some of these results are doubtful; see the notes after them."], "at_300_k_w_per_m_k": 0.912, "its_standard_error_over_the_cells": 0.04, "by_cell_at_300_k_w_per_m_k": {"1": 0.947, "2": 0.997, "3": 1.01, "4": 0.754, "5": 0.947, "6": 0.822}, "thermal_diffusivity_at_300_k_mm2_per_s": 0.54, "by_temperature_w_per_m_k": {"100 K": 0.449, "150 K": 0.627, "200 K": 0.752, "250 K": 0.843, "300 K": 0.912, "400 K": 1.01, "500 K": 1.07, "600 K": 1.11}, "notes_on_the_results": {"cautions": ["In cell 6, some interpolated modes away from Γ are imaginary, and are left out."]}}, "minimum_thermal_conductivity": {"method": "Cahill and Pohl's formula, for comparison, with the speeds of sound from Voigt's averages of VASP's r²SCAN+rVV10 elastic constants. For those a learned potential proposed how the ions follow a strain.", "known_error": "For about 75 oxides and nitrides, the value at 300 K was a median 1.0 times the measured one, and 0.7 to 1.6 for eight in ten. Such cells' Young's moduli average about a fifth under the measured ones, so the speeds are probably a tenth low.", "longitudinal_and_transverse_speeds_km_per_s": [5.64, 3.4], "at_300_k_w_per_m_k": 1.0, "at_high_temperature_w_per_m_k": 1.2}, "thermodynamics": {"method": "Our harmonic sums over the same r²SCAN+rVV10 modes of our DFT code, at constant volume.", "known_error": "They weren't checked against measurements. They leave out anharmonicity, expansion, the glass transition and the configurational entropy.", "heat_capacity_j_per_g_k": {"100 K": 0.246, "150 K": 0.384, "200 K": 0.499, "250 K": 0.597, "300 K": 0.679, "400 K": 0.806, "500 K": 0.893, "600 K": 0.952}, "vibrational_entropy_at_300_k_j_per_k_and_mole_of_atoms": 14.5, "zero_point_energy_mev_per_atom": 103.0}, "vibrations": {"method": "Our sums over the same harmonic r²SCAN+rVV10 modes and Allen–Feldman diffusivities of our DFT code, with the cells pooled. A participation ratio is 1 where all atoms share a mode's energy equally.", "known_error": "They weren't checked against measurements. In four cells of various glasses, VASP's wavenumbers agreed within about 5 cm⁻¹ (root mean square). So small a cell describes the lowest band poorly, and overstates a localised mode's participation ratio.", "columns": ["per cent of the modes", "their mean diffusivity in mm²/s", "per cent of the conductivity at 300 K", "their mean participation ratio at Γ", "per cent of the infrared intensity at Γ, by the Born charges of every cell"], "by_wavenumber_per_cm": {"0 to 100": [6.9, 0.839, 17.8, 0.31, 0.2], "100 to 200": [11.1, 0.817, 27.0, 0.5, 0.3], "200 to 300": [11.5, 0.628, 19.9, 0.49, 0.8], "300 to 400": [13.3, 0.48, 15.7, 0.49, 3.7], "400 to 500": [12.1, 0.335, 8.8, 0.46, 11.3], "500 to 600": [5.3, 0.292, 2.8, 0.4, 2.8], "600 to 700": [4.7, 0.387, 2.6, 0.38, 2.4], "700 to 800": [6.6, 0.325, 2.5, 0.31, 4.6], "800 to 900": [6.6, 0.174, 1.1, 0.24, 5.6], "900 to 1000": [3.1, 0.057, 0.1, 0.08, 11.4], "1000 to 1100": [9.0, 0.159, 0.7, 0.2, 41.9], "1100 to 1200": [7.6, 0.26, 0.7, 0.24, 12.4], "1200 to 1300": [2.2, 0.252, 0.2, 0.12, 2.5]}}, "dielectric_response": {"method": "Perturbation theory in r²SCAN+rVV10 by our DFT code, on a shifted 2×2×2 mesh, with the ions' part from the harmonic modes at Γ. One soft mode can dominate that part in a cell, so these are medians over every cell.", "known_error": "These weren't themselves checked against measurements. In 356 oxide cells both constants were a median 2% above those of a method in VASP, whose static constant erred by about 25% against measured oxides. That one was 1.6 to 1.8 times too high for five of nine films with much La or Zr, and only 0.4 to 0.6 of the four highest measured constants, those of Nb₂O₅, SrTa₂O₆, LaLuO₃ and a bismuth borate.", "electronic_dielectric_constant": 2.26, "static_dielectric_constant": 4.54, "mean_born_charges_e": {"Ba": 2.53, "O": -1.64, "Si": 3.24}}, "run_times": ["r²SCAN+rVV10 relaxation, perturbation theory with a field and Allen–Feldman sums in our DFT code, 6 runs (100 to 101 atoms): 340 to 503 s each on 16 vCPUs (AMD EPYC)."]}